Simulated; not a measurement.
{"formula": "RhIr5Al6", "space_group": "Cmmm", "property": "electric field gradients and quadrupole couplings", "method": {"name": "r²SCAN", "program": "dft", "known_error": "These runs use's own PAW data, which differ from the ground state's."}, "notes": ["The gradients are for atoms at rest. Vzz is the tensor's principal value of largest size. A coupling is the size of eQVzz/h, for the isotope's tabulated quadrupole moment Q (Stone, IAEA, INDC(NDS)-0833, 2021). A site's number counts its element's sites in the structure's order.", "Spin–orbit coupling is left out, which can move the gradients at and beside Ir. In our tests it moved some heavy elements' by next to nothing, and Bi's in Bi₂Se₃ by over half."], "caution": "Some of these results are doubtful; see the notes after them.", "structure": {"cell": {"a": 4.23, "b": 12.687, "c": 5.983}, "sites": [["Rh", "2a", 0, 0, 0], ["Ir", "2d", 0, 0, 0.5], ["Ir", "4i", 0, 0.3334, 0], ["Ir", "4j", 0, 0.3332, 0.5], ["Al", "4l", 0, 0.5, 0.2483], ["Al", "8n", 0, 0.166, 0.249]], "relaxed_in": "r²SCAN", "starting_structure": "a calculated one from the Alexandria database"}, "values": {"sites": {"Rh": {"Vzz_1e21_V_per_m2": -1.42, "asymmetry": 0.31}, "Ir1": {"Vzz_1e21_V_per_m2": -3.98, "asymmetry": 0.02, "Vzz_axis": "along c", "isotope": "191Ir", "quadrupole_coupling_size_MHz": 78.6, "highest_NQR_line_MHz": 39.3}, "Ir2": {"Vzz_1e21_V_per_m2": 2.25, "asymmetry": 0.31, "Vzz_axis": "along c", "isotope": "191Ir", "quadrupole_coupling_size_MHz": 44.3, "highest_NQR_line_MHz": 22.5}, "Ir3": {"Vzz_1e21_V_per_m2": 0.98, "asymmetry": 0.01, "Vzz_axis": "along c", "isotope": "191Ir", "quadrupole_coupling_size_MHz": 19.3, "highest_NQR_line_MHz": 9.64}, "Al1": {"Vzz_1e21_V_per_m2": 0.17, "asymmetry": 0.91, "isotope": "27Al", "quadrupole_coupling_size_MHz": 0.607, "highest_NQR_line_MHz": 0.163}, "Al2": {"Vzz_1e21_V_per_m2": 0.2, "asymmetry": 0.22, "isotope": "27Al", "quadrupole_coupling_size_MHz": 0.71, "highest_NQR_line_MHz": 0.211}}}, "ground_state": {"method": "r²SCAN", "program": "dft", "energy_above_hull_meV_per_atom": 0, "magnetic_order": "none"}, "notes_on_the_results": {"notes": ["At Ir1, a coarser mesh of k-points changes the gradient by 5%.", "By Löwdin's projections in the DFT code, Ir1's d orbitals hold 8.21 electrons, and dxy + dx²−y² − (dxz + dyz)/2 − dz² is −0.07, with z along the axis of Vzz; Ir2's d orbitals hold 8.21 electrons, and dxy + dx²−y² − (dxz + dyz)/2 − dz² is +0.04, with z along the axis of Vzz; Ir3's d orbitals hold 8.19 electrons, and dxy + dx²−y² − (dxz + dyz)/2 − dz² is +0.01, with z along the axis of Vzz. These counts move charge from anions to cations, so they compare only between sites with like neighbours, and to about 0.03 electron. A positive imbalance makes Vzz more positive, but uneven p orbitals, which aren't counted, often outweigh it.", "The gradient at Ir1, Ir2 and Ir3 is less sure than the known error says.", "At Rh, Al1 and Al2, a coarser mesh of k-points may change the gradient by up to a quarter, or by 0.04 × 10²¹ V/m² where it is small.", "Where the asymmetry is near 1, Vzz's sign and axis say little."]}, "run_times": {"this_property": ["r²SCAN single point with electric field gradients (12 atoms, 1,152 k-points): 45 s on 4 vCPUs (Intel Xeon).", "r²SCAN single point with electric field gradients on a coarser k-mesh as a check (12 atoms, 540 k-points): 39 s on 4 vCPUs (Intel Xeon).", "r²SCAN single point (12 atoms, 540 k-points): 33 s on 4 vCPUs (AMD EPYC).", "Together these used 7.8 vCPU-minutes."]}}